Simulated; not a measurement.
{"series": "CH3C(O)N* → CH3CO* + N*, on the clean faces of conductors", "what_changes": "the face", "about": "These values are gathered from the members' own records, and the series may have further members that aren't given here. A pair of members is compared in the methods that have both. The methods disagree on it if two put it in opposite orders, each by more than any stated margin, and it's otherwise too close to tell if one is within that margin. Signs are counted likewise. A percentage is null where the mean size is within the margin. Agreement between methods doesn't show that they're right.", "quantities": [{"quantity": "the reaction's energy, in eV", "methods_and_checks": ["Plane-wave PAW DFT. rev-vdW-DF2 made the structures and vibrations, from starts that learned potentials proposed, and r²SCAN+rVV10, optB88-vdW and RPBE are single points on those structures. optB88-vdW is close kin to rev-vdW-DF2, so their agreement shows little, and RPBE has no dispersion, so it binds large fragments too weakly. A star marks what is adsorbed. Each fragment is alone in its cell on a clean face, where a film that grows is crowded and rough. Energies are electronic, with no zero-point energy unless they say so. Against 9 binding energies of H, O and small molecules on Ru, Rh and Ir, derived from measurements, the mean absolute error was 0.33 eV (29% of the mean size) in rev-vdW-DF2, 0.49 (43%) in r²SCAN+rVV10, 0.33 (29%) in optB88-vdW and 0.29 (25%) in RPBE. In rev-vdW-DF2, all of them were too strong. RPBE's error is mostly that of NH₃ and two alkanes, which it binds too weakly or not at all. In rev-vdW-DF2, 7 differences between them of over 0.2 eV (0.61 on average) were 25% off, and 100% had the right sign. So rev-vdW-DF2 missed our pass mark (0.2 eV and 25%, with differences under 50% off and 85% right in sign). Trends between faces are barely tested. No measured case had a halogen, a precursor or a large ligand, or was on Mo or a compound."], "members": [{"member": "Co(0001)", "rev-vdW-DF2": 0.17, "r²SCAN+rVV10": 0.77, "optB88-vdW": 0.22, "RPBE": 0.54}, {"member": "Ni(111)", "rev-vdW-DF2": 0.35, "r²SCAN+rVV10": 0.68, "optB88-vdW": 0.38, "RPBE": 0.54}], "agreement": {"margin": 0.05, "all methods but RPBE": {"on_each_member's_sign": {"agree": 2, "disagree": 0}, "on_each_pair's_order": {"agree": 0, "disagree": 1}}, "all methods": {"on_each_member's_sign": {"agree": 2, "disagree": 0}, "on_each_pair's_order": {"agree": 0, "disagree": 1}}, "r²SCAN+rVV10 against rev-vdW-DF2": {"on_each_member's_sign": {"agree": 2, "disagree": 0}, "on_each_pair's_order": {"agree": 0, "disagree": 1}, "mean_difference": 0.465, "mean_absolute_difference_as_percent_of_the_mean_size": 178.8, "mean_absolute_difference_in_changes_between_members_as_percent_of_their_mean_size": 150.0}, "optB88-vdW against rev-vdW-DF2": {"on_each_member's_sign": {"agree": 2, "disagree": 0}, "on_each_pair's_order": {"agree": 1, "disagree": 0}, "mean_difference": 0.04, "mean_absolute_difference_as_percent_of_the_mean_size": 15.4, "mean_absolute_difference_in_changes_between_members_as_percent_of_their_mean_size": 11.1}, "RPBE against rev-vdW-DF2": {"on_each_member's_sign": {"agree": 2, "disagree": 0}, "on_each_pair's_order": {"agree": 0, "disagree": 0, "too_close_to_tell": 1}, "mean_difference": 0.28, "mean_absolute_difference_as_percent_of_the_mean_size": 107.7, "mean_absolute_difference_in_changes_between_members_as_percent_of_their_mean_size": 100.0}}}, {"quantity": "the barrier, as the rise from the reactants to the highest of them, the top and the products, in eV", "methods_and_checks": ["Plane-wave PAW DFT. rev-vdW-DF2 made the structures and vibrations, from starts that learned potentials proposed, and r²SCAN+rVV10, optB88-vdW and RPBE are single points on those structures. optB88-vdW is close kin to rev-vdW-DF2, so their agreement shows little, and RPBE has no dispersion, so it binds large fragments too weakly. A star marks what is adsorbed. Each fragment is alone in its cell on a clean face, where a film that grows is crowded and rough. Energies are electronic, with no zero-point energy unless they say so. Against 15 barriers of small molecules on Ru, Rh, Ir and NiAl, derived from measurements (three are those of functionals that match molecular beams, one of them RPBE), the mean absolute error was 0.41 eV (46% of the mean size) in rev-vdW-DF2, 0.50 (55%) in r²SCAN+rVV10, 0.35 (39%) in optB88-vdW and 0.16 (18%) in RPBE. On average rev-vdW-DF2 put the 7 from the gas 0.56 eV (77%) too low, the 5 splittings on the surface 0.29 eV (31%) too low and the 3 recombinations 0.28 eV (22%) too high. In rev-vdW-DF2, 29 differences between them of over 0.2 eV (0.87 on average) were 58% off, and 86% had the right sign. So rev-vdW-DF2 missed our pass mark (0.2 eV and 25%, with differences under 50% off and 85% right in sign). RPBE met it. Trends between faces are barely tested. No measured case had a halogen, a precursor or a large ligand, or was on Mo or a silicide."], "members": [{"member": "Co(0001)", "rev-vdW-DF2": 0.77, "r²SCAN+rVV10": 1.28, "optB88-vdW": 0.81, "RPBE": 1.03}, {"member": "Ni(111)", "rev-vdW-DF2": 0.99, "r²SCAN+rVV10": 1.18, "optB88-vdW": 1.02, "RPBE": 1.14}], "agreement": {"margin": 0.05, "all methods but RPBE": {"on_each_member's_sign": {"agree": 2, "disagree": 0}, "on_each_pair's_order": {"agree": 0, "disagree": 1}}, "all methods": {"on_each_member's_sign": {"agree": 2, "disagree": 0}, "on_each_pair's_order": {"agree": 0, "disagree": 1}}, "r²SCAN+rVV10 against rev-vdW-DF2": {"on_each_member's_sign": {"agree": 2, "disagree": 0}, "on_each_pair's_order": {"agree": 0, "disagree": 1}, "mean_difference": 0.35, "mean_absolute_difference_as_percent_of_the_mean_size": 39.8, "mean_absolute_difference_in_changes_between_members_as_percent_of_their_mean_size": 145.5}, "optB88-vdW against rev-vdW-DF2": {"on_each_member's_sign": {"agree": 2, "disagree": 0}, "on_each_pair's_order": {"agree": 1, "disagree": 0}, "mean_difference": 0.035, "mean_absolute_difference_as_percent_of_the_mean_size": 4.0, "mean_absolute_difference_in_changes_between_members_as_percent_of_their_mean_size": 4.5}, "RPBE against rev-vdW-DF2": {"on_each_member's_sign": {"agree": 2, "disagree": 0}, "on_each_pair's_order": {"agree": 1, "disagree": 0}, "mean_difference": 0.205, "mean_absolute_difference_as_percent_of_the_mean_size": 23.3, "mean_absolute_difference_in_changes_between_members_as_percent_of_their_mean_size": 50.0}}}]}